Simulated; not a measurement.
{"material": "amorphous SiO₂/largely crystalline HfO₂ with an oxide layer of 75% Al and 25% Sc", "family": "dipole layers between amorphous silica and largely crystalline hafnia", "design": {"dopant": "Sc", "codopant": "Al", "share": 75}, "added_cations_1e14_per_cm2": {"Al": 5.44, "Sc": 1.81}, "method": "Learned potentials made this structure. NEP89 quenched the two films, and PET-MAD relaxed them, and then, with every mass set to 25 u, melted the middle of the stack at 5000 K, held it at 3200 K for 4.5 ps, cooled it to 1400 K in 9 ps and then to 100 K, and relaxed it. r²SCAN at 500 eV (PAW, Γ point, dipole correction) then relaxed it for up to 12 steps, towards 0.12 eV/Å. Atoms tagged 0 stayed where the potentials put them, and those tagged 2 moved as one body. The undoped stacks' and crystalline oxides' values were calculated beforehand in the DFT code, with the same PAW files. A threshold shift is the vacuum step of a blank, which is the same stack with a layer of HfO₂, less this stack's.", "check_against_measurements": "This method missed its check: for six elements, differences between mean shifts were 0.32 V off, where 0.25 was allowed and predicting no change gives 0.44. That supports a large change's direction, and not its size. The other quantities are unchecked. Measured with Al alone, in other stacks: +40 mV for each 10¹⁴/cm² (Suarez-Segovia et al., IEEE Electron Device Letters), and +0.12 V for 0.56 nm of its oxide (Zheng et al., IEEE Transactions on Electron Devices, 2022). Measured with Sc alone, in other stacks: −0.05 V for a whole film of its oxide, with fixed charge taken out (Adachi et al., ECS Transactions 11(4), 157, 2007).", "limits": "There is no silicon channel, gate metal or fixed charge, and the layer was put at the interface by hand. The potentials have no explicit long-range electrostatics. PET-MAD's energies favour large dipoles more than r²SCAN's do, so it probably exaggerates differences between layers. The slab's free faces can set its gap. The melt's height is fixed by an assumed volume for each oxide, which the added thickness mostly repeats.", "note": "This is one small glass. Its step scatters from glass to glass by 0.6 to 1.2 V, depending on the layer, so only the mean of many is a prediction. A state's shares are as the DFT code divides it among the atoms, and another division would give other shares.", "zero_of_the_shifts": "The blank only adds HfO₂ to HfO₂, which should shift nothing, yet its vacuum step lies 0.26 ± 0.05 V from that of the stack with no layer, for an unknown cause. So the zero of these shifts is unsure by about that much, and those from the blank were mostly more negative than the measured ones.", "threshold_shift_of_all_cells_V": {"mean": 0.098, "standard_error": 0.076, "cells": 128, "mean_from_the_stack_with_no_layer": 0.363}, "r2SCAN": {"vacuum_step_hafnia_less_silica_eV": -1.544, "slab_gap_eV": 4.216, "highest_filled_state_shares": {"Si": 0.03, "O": 0.96, "Hf": 0.01, "Sc": 0.0, "Al": 0.0}, "lowest_empty_state_shares": {"Si": 0.0, "O": 0.39, "Hf": 0.6, "Sc": 0.0, "Al": 0.0}, "threshold_shift_V": -0.308, "largest_force_left_eV_per_angstrom": 0.081, "dopants": {"Al": {"effective_coordination_number": 3.89, "oxygen_bond_angstrom": 1.769, "share_of_its_oxygens_on_Si": 0.4, "share_of_its_oxygens_on_Hf": 0.55}, "Sc": {"effective_coordination_number": 5.15, "oxygen_bond_angstrom": 2.078, "share_of_its_oxygens_on_Si": 0.11, "share_of_its_oxygens_on_Hf": 0.89}}, "Si_O_Si_bridges": 40, "oxygens_on_one_Si": 15, "O_O_bonds": 0}, "structure_from_the_learned_potentials": {"cell_angstrom": [10.5, 10.5, 28.0], "elements": "Si Si Si O O O O O Si O O O O O O O O O Si O Si O O O Si O O O O O Si O Si O O Si Si O Si Si Si O O O Si O O O Si O O Si O Si Si O O O O O O O O Si O O O Si Si O Si Si Hf O O Hf Hf O Hf O O O O O O Hf O Hf O Hf Hf O O Hf Hf O O O O Hf O O Hf O O O O Hf Hf Hf O Hf O O O O O Hf O O O O O Hf O Hf Hf O Hf O O O Hf O Hf O O O O O Hf O O O Sc Al O O Al Al O Al O O Sc O O Al O O O Al O O", "tags": "10100011001001011011010010101011010110001111011001101101000110010101100012212221222112122222121212221112112111221111212111212122111122222121112111111111111111111111", "positions_angstrom": [[4.86, 7.784, 11.333], [5.356, 6.507, 5.726], [5.528, 1.573, 9.055], [4.18, 5.397, 5.565], [1.628, 4.806, 5.494], [1.114, 8.47, 7.66], [7.662, 3.299, 11.103], [6.483, 3.619, 15.572], [8.049, 5.33, 5.938], [6.78, 2.412, 8.391], [8.412, 0.964, 17.181], [6.089, 2.103, 5.874], [2.906, 4.525, 7.789], [3.073, 2.872, 12.094], [0.042, 10.028, 5.861], [9.522, 5.045, 11.841], [4.953, 5.514, 14.511], [6.75, 5.894, 5.133], [2.812, 5.602, 9.001], [7.538, 5.81, 14.014], [1.043, 8.726, 6.068], [5.361, 7.809, 9.762], [2.514, 9.02, 5.509], [9.442, 9.755, 8.194], [0.593, 1.961, 9.356], [4.476, 9.098, 7.412], [3.244, 7.481, 11.264], [7.927, 3.803, 6.446], [2.798, 0.055, 11.224], [8.487, 1.21, 6.643], [9.011, 4.097, 10.665], [2.077, 2.577, 9.591], [0.017, 8.71, 8.818], [0.927, 6.899, 12.356], [3.513, 2.834, 5.852], [3.271, 3.182, 10.546], [10.004, 9.23, 13.723], [0.571, 7.324, 5.408], [4.574, 1.642, 6.225], [4.758, 7.742, 8.246], [5.218, 3.912, 14.526], [0.554, 9.887, 12.644], [4.684, 2.408, 10.216], [5.101, 9.168, 12.09], [0.358, 5.767, 5.846], [10.051, 3.008, 9.985], [0.386, 0.614, 10.265], [5.62, 6.753, 7.309], [9.351, 6.058, 8.372], [1.468, 6.104, 9.814], [8.705, 5.012, 9.368], [4.083, 9.208, 5.831], [3.55, 4.749, 10.181], [1.683, 7.18, 11.02], [9.804, 0.37, 7.065], [9.632, 7.428, 9.177], [4.896, 7.964, 5.107], [0.142, 5.61, 7.467], [4.504, 1.344, 7.83], [5.767, 0.252, 9.895], [5.67, 6.751, 12.302], [0.369, 1.413, 7.77], [4.37, 0.25, 5.408], [6.075, 6.545, 13.876], [9.456, 5.36, 5.111], [1.002, 8.709, 10.291], [3.315, 7.041, 8.413], [1.278, 10.18, 11.232], [7.161, 2.691, 12.53], [8.207, 6.273, 7.258], [3.06, 4.377, 6.166], [7.349, 2.369, 6.855], [6.391, 7.712, 16.908], [9.972, 5.25, 22.837], [6.475, 8.057, 22.892], [8.238, 10.082, 18.684], [1.225, 9.208, 22.461], [9.974, 0.0, 22.838], [8.222, 3.958, 22.466], [8.473, 2.809, 13.503], [1.224, 7.738, 21.071], [1.222, 5.214, 20.879], [2.972, 5.251, 22.832], [3.099, 9.15, 19.138], [3.823, 0.731, 13.737], [2.974, 1.375, 21.362], [6.492, 0.736, 15.487], [8.225, 9.207, 22.466], [6.47, 2.808, 22.893], [6.472, 1.371, 21.368], [1.223, 3.958, 22.46], [8.221, 2.487, 21.079], [4.43, 1.142, 17.051], [2.974, 6.625, 21.363], [8.381, 5.261, 18.708], [4.732, 10.464, 20.88], [6.029, 7.842, 14.895], [2.974, 8.061, 22.888], [4.729, 5.215, 20.881], [4.724, 3.958, 22.463], [4.942, 3.566, 17.773], [2.858, 6.456, 19.175], [1.304, 0.032, 18.72], [8.224, 7.738, 21.076], [0.101, 8.659, 15.093], [3.824, 3.128, 14.923], [8.222, 5.211, 20.882], [3.05, 7.87, 17.64], [8.335, 4.643, 15.458], [3.02, 2.713, 17.53], [4.726, 7.739, 21.074], [9.971, 1.372, 21.365], [3.044, 1.211, 19.18], [9.982, 6.431, 19.267], [1.796, 9.419, 17.034], [6.466, 8.981, 18.699], [8.223, 10.462, 20.883], [4.8, 0.528, 11.705], [6.473, 5.248, 22.84], [7.626, 6.082, 16.853], [7.863, 3.456, 17.941], [4.598, 9.082, 16.907], [1.222, 10.464, 20.878], [9.772, 2.531, 17.715], [9.976, 8.06, 22.889], [4.775, 10.335, 18.718], [4.727, 9.208, 22.463], [1.221, 2.487, 21.071], [1.087, 5.15, 18.766], [1.83, 4.344, 16.813], [6.454, 1.067, 19.074], [6.493, 6.051, 19.22], [6.475, 6.622, 21.366], [4.724, 2.489, 21.073], [9.973, 6.623, 21.364], [6.474, 10.498, 22.842], [2.975, 0.001, 22.831], [10.175, 3.788, 19.23], [2.971, 2.811, 22.887], [10.079, 9.186, 18.243], [4.607, 5.203, 18.803], [9.919, 1.019, 19.244], [9.974, 2.81, 22.89], [9.846, 4.933, 17.08], [6.399, 2.23, 17.159], [9.887, 1.986, 14.207], [5.875, 3.551, 13.088], [9.224, 0.166, 14.333], [8.047, 0.008, 15.684], [0.675, 5.411, 15.983], [1.197, 6.887, 16.95], [9.833, 6.359, 12.953], [2.816, 3.944, 19.084], [9.512, 2.836, 15.72], [4.721, 0.003, 15.322], [10.154, 5.551, 14.574], [4.628, 6.57, 17.309], [2.782, 2.209, 13.693], [9.148, 8.038, 13.084], [7.964, 9.036, 16.639], [1.081, 2.07, 13.971], [0.304, 8.491, 16.765], [6.544, 1.218, 12.407], [1.185, 1.668, 17.453]]}, "structure_after_r2SCAN": {"cell_angstrom": [10.5, 10.5, 28.0], "elements": "Si Si Si O O O O O Si O O O O O O O O O Si O Si O O O Si O O O O O Si O Si O O Si Si O Si Si Si O O O Si O O O Si O O Si O Si Si O O O O O O O O Si O O O Si Si O Si Si Hf O O Hf Hf O Hf O O O O O O Hf O Hf O Hf Hf O O Hf Hf O O O O Hf O O Hf O O O O Hf Hf Hf O Hf O O O O O Hf O O O O O Hf O Hf Hf O Hf O O O Hf O Hf O O O O O Hf O O O Sc Al O O Al Al O Al O O Sc O O Al O O O Al O O", "tags": "10100011001001011011010010101011010110001111011001101101000110010101100012212221222112122222121212221112112111221111212111212122111122222121112111111111111111111111", "positions_angstrom": [[4.902, 7.737, 11.302], [5.356, 6.507, 5.726], [5.553, 1.546, 9.026], [4.18, 5.397, 5.565], [1.628, 4.806, 5.494], [1.114, 8.47, 7.66], [7.702, 3.219, 10.979], [6.63, 3.531, 15.348], [8.049, 5.33, 5.938], [6.78, 2.412, 8.391], [8.61, 0.883, 16.904], [6.089, 2.103, 5.874], [2.906, 4.525, 7.789], [3.094, 2.969, 12.051], [0.042, 10.028, 5.861], [9.564, 4.996, 11.724], [5.103, 5.422, 14.334], [6.75, 5.894, 5.133], [2.852, 5.59, 8.993], [7.697, 5.725, 13.768], [1.043, 8.726, 6.068], [5.38, 7.826, 9.74], [2.514, 9.02, 5.509], [9.442, 9.755, 8.194], [0.664, 1.945, 9.326], [4.476, 9.098, 7.412], [3.284, 7.438, 11.264], [7.927, 3.803, 6.446], [2.925, 0.022, 11.082], [8.487, 1.21, 6.643], [9.042, 4.04, 10.576], [2.145, 2.568, 9.552], [0.017, 8.71, 8.818], [0.941, 6.865, 12.305], [3.513, 2.834, 5.852], [3.336, 3.183, 10.503], [10.101, 9.153, 13.526], [0.571, 7.324, 5.408], [4.574, 1.642, 6.225], [4.758, 7.742, 8.246], [5.334, 3.823, 14.365], [0.742, 9.799, 12.552], [4.73, 2.351, 10.219], [5.141, 9.095, 12.117], [0.358, 5.767, 5.846], [10.11, 2.971, 9.947], [0.482, 0.586, 10.225], [5.62, 6.753, 7.309], [9.351, 6.058, 8.372], [1.505, 6.046, 9.81], [8.707, 4.954, 9.297], [4.083, 9.208, 5.831], [3.655, 4.74, 10.129], [1.725, 7.141, 10.99], [9.804, 0.37, 7.065], [9.646, 7.417, 9.191], [4.896, 7.964, 5.107], [0.142, 5.61, 7.467], [4.504, 1.344, 7.83], [5.828, 0.193, 9.802], [5.769, 6.673, 12.162], [0.369, 1.413, 7.77], [4.37, 0.25, 5.408], [6.23, 6.457, 13.712], [9.456, 5.36, 5.111], [1.074, 8.67, 10.237], [3.315, 7.041, 8.413], [1.41, 10.135, 11.131], [7.241, 2.576, 12.394], [8.207, 6.273, 7.258], [3.06, 4.377, 6.166], [7.349, 2.369, 6.855], [6.58, 7.59, 16.754], [10.175, 5.191, 22.531], [6.678, 7.998, 22.586], [8.425, 10.002, 18.413], [1.428, 9.149, 22.155], [10.177, -0.059, 22.532], [8.425, 3.899, 22.16], [8.564, 2.733, 13.344], [1.427, 7.679, 20.765], [1.425, 5.155, 20.573], [3.175, 5.192, 22.526], [3.27, 9.079, 18.861], [3.96, 0.733, 13.585], [3.177, 1.316, 21.056], [6.654, 0.628, 15.25], [8.428, 9.148, 22.159], [6.673, 2.749, 22.587], [6.676, 1.312, 21.062], [1.426, 3.899, 22.154], [8.424, 2.428, 20.773], [4.606, 1.036, 16.754], [3.177, 6.566, 21.056], [8.588, 5.182, 18.424], [4.935, 10.405, 20.574], [6.202, 7.741, 14.732], [3.177, 8.002, 22.582], [4.932, 5.156, 20.575], [4.927, 3.899, 22.157], [5.151, 3.452, 17.538], [3.047, 6.387, 18.89], [1.512, -0.034, 18.42], [8.427, 7.678, 20.77], [0.158, 8.539, 14.889], [3.934, 3.071, 14.835], [8.426, 5.152, 20.576], [3.233, 7.791, 17.37], [8.5, 4.527, 15.227], [3.217, 2.654, 17.175], [4.929, 7.68, 20.768], [10.174, 1.313, 21.059], [3.248, 1.143, 18.881], [10.179, 6.371, 18.968], [1.978, 9.331, 16.738], [6.647, 8.903, 18.487], [8.426, 10.403, 20.577], [4.914, 0.443, 11.617], [6.676, 5.189, 22.534], [7.828, 5.993, 16.581], [8.066, 3.387, 17.632], [4.8, 8.985, 16.681], [1.425, 10.405, 20.572], [9.979, 2.448, 17.454], [10.18, 8.001, 22.582], [4.952, 10.264, 18.44], [4.93, 9.149, 22.157], [1.424, 2.428, 20.765], [1.28, 5.075, 18.464], [1.994, 4.263, 16.493], [6.65, 0.993, 18.775], [6.684, 6.025, 18.895], [6.678, 6.563, 21.06], [4.927, 2.43, 20.767], [10.176, 6.564, 21.058], [6.677, 10.439, 22.535], [3.178, -0.058, 22.525], [10.371, 3.717, 18.962], [3.174, 2.752, 22.58], [10.278, 9.112, 17.994], [4.787, 5.109, 18.509], [10.123, 0.95, 18.953], [10.177, 2.751, 22.584], [10.045, 4.856, 16.835], [6.594, 2.12, 16.9], [9.999, 1.892, 13.984], [5.914, 3.395, 12.918], [9.348, 0.095, 14.104], [8.196, -0.101, 15.455], [0.834, 5.339, 15.711], [1.383, 6.801, 16.677], [9.81, 6.324, 12.817], [3.005, 3.882, 18.745], [9.709, 2.776, 15.477], [4.907, -0.152, 15.074], [10.247, 5.476, 14.368], [4.793, 6.468, 17.028], [2.878, 2.164, 13.568], [9.176, 8.029, 12.864], [8.118, 8.953, 16.433], [1.19, 1.938, 13.779], [0.483, 8.393, 16.533], [6.692, 1.078, 12.289], [1.392, 1.592, 17.157]]}, "run_times": ["melt and quench of 2 cells with the learned potential PET-MAD, 64 runs (164 atoms): 2,439 to 7,395 s each on 4 vCPUs (AMD EPYC, Intel Xeon).", "r²SCAN relaxation, 128 runs (164 atoms): 96 to 941 s each on 16 vCPUs (AMD EPYC, Intel Xeon).", "HSE06 single point, 4 runs (164 atoms): 360 to 808 s each on 16 vCPUs (AMD EPYC, Intel Xeon)."]}